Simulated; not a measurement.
{"formula": "Sc8As3PS3", "space_group": "R-3m", "property": "Bader charges", "method": {"name": "r²SCAN, with Bader's analysis of the density", "program": "our DFT code", "known_error": "In our tests on over 100 crystals, our DFT code's and VASP's mean charges of an element differed by 0.01 e in the median, and by about 0.3 e at most, in perchlorates, where our DFT code's match a calculation with all the electrons."}, "notes": ["Sites are numbered by element in the order of the structure's list, and are given only where an element's atoms differ by 0.05 e or more.", "A Bader charge is not an oxidation state: in a salt it's usually smaller, and in an alloy it also counts how the atoms share the space.", "Our own script averages the atoms' charges, and gives any maximum of the density on a bond between two like atoms of a non-metal or metalloid to those atoms.", "Electrons between the atoms, as in an electride, count as an atom's unless the density has a maximum there."], "structure": {"cell": {"a": 7.488, "c": 18.505}, "sites": [["Sc", "6c", 0, 0, 0.2501], ["Sc", "18h", 0.1637, 0.8363, 0.0802], ["As", "9d", 0.5, 0, 0.5], ["P", "3a", 0, 0, 0], ["S", "9e", 0.5, 0, 0]], "relaxed_in": "r²SCAN", "starting_structure": "a calculated one from the Alexandria database"}, "values": {"mean_charges_e": {"Sc": 1.54, "As": -1.85, "P": -1.9, "S": -1.62}, "charges_of_unlike_sites_e": {"Sc1": 1.68, "Sc2": 1.49}, "mean_basin_volumes_Å3": {"Sc": 13.0, "As": 30.0, "P": 26.5, "S": 26.4}}, "ground_state": {"method": "r²SCAN", "program": "our DFT code", "energy_above_hull_meV_per_atom": 38, "magnetic_order": "none"}, "run_times": {"this_property": ["Our DFT code, r²SCAN single point with Bader charges (15 atoms, 7×7×7 k-mesh): 12 s on 16 vCPUs (AMD EPYC)."]}}